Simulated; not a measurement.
{"material": "amorphous SiO₂/largely crystalline HfO₂ with an oxide layer of 75% Po and 25% In", "family": "dipole layers between amorphous silica and largely crystalline hafnia", "design": {"dopant": "Po", "codopant": "In", "share": 25}, "added_cations_1e14_per_cm2": {"In": 1.81, "Po": 5.44}, "method": "Learned potentials made this structure. NEP89 quenched the two films, and PET-MAD relaxed them, and then, with every mass set to 25 u, melted the middle of the stack at 5000 K, held it at 3200 K for 4.5 ps, cooled it to 1400 K in 9 ps and then to 100 K, and relaxed it. r²SCAN at 500 eV (PAW, Γ point, dipole correction) then relaxed it for up to 12 steps, towards 0.12 eV/Å. Atoms tagged 0 stayed where the potentials put them, and those tagged 2 moved as one body. The undoped stacks' and crystalline oxides' values were calculated beforehand in the DFT code, with the same PAW files. A threshold shift is the vacuum step of a blank, which is the same stack with a layer of HfO₂, less this stack's.", "check_against_measurements": "This method missed its check: for six elements, differences between mean shifts were 0.32 V off, where 0.25 was allowed and predicting no change gives 0.44. That supports a large change's direction, and not its size. The other quantities are unchecked. No measured shift was compared for In. No measured shift was compared for Po.", "limits": "There is no silicon channel, gate metal or fixed charge, and the layer was put at the interface by hand. The potentials have no explicit long-range electrostatics. PET-MAD's energies favour large dipoles more than r²SCAN's do, so it probably exaggerates differences between layers. The slab's free faces can set its gap. The melt's height is fixed by an assumed volume for each oxide, which the added thickness mostly repeats.", "note": "This is one small glass. Its step scatters from glass to glass by 0.6 to 1.2 V, depending on the layer, so only the mean of many is a prediction. A state's shares are as the DFT code divides it among the atoms, and another division would give other shares.", "zero_of_the_shifts": "The blank only adds HfO₂ to HfO₂, which should shift nothing, yet its vacuum step lies 0.26 ± 0.05 V from that of the stack with no layer, for an unknown cause. So the zero of these shifts is unsure by about that much, and those from the blank were mostly more negative than the measured ones.", "threshold_shift_of_all_cells_V": {"mean": -0.716, "standard_error": 0.068, "cells": 125, "mean_from_the_stack_with_no_layer": -0.455}, "r2SCAN": {"vacuum_step_hafnia_less_silica_eV": -0.819, "slab_gap_eV": 3.069, "highest_filled_state_shares": {"O": 0.95, "Si": 0.0, "Hf": 0.05, "Po": 0.0, "In": 0.0}, "lowest_empty_state_shares": {"O": 0.49, "Si": 0.01, "Hf": 0.02, "Po": 0.47, "In": 0.01}, "threshold_shift_V": -0.471, "largest_force_left_eV_per_angstrom": 0.397, "dopants": {"In": {"effective_coordination_number": 4.97, "oxygen_bond_angstrom": 2.124, "share_of_its_oxygens_on_Si": 0.0, "share_of_its_oxygens_on_Hf": 0.7}, "Po": {"effective_coordination_number": 3.86, "oxygen_bond_angstrom": 2.096, "share_of_its_oxygens_on_Si": 0.2, "share_of_its_oxygens_on_Hf": 0.5}}, "Si_O_Si_bridges": 46, "oxygens_on_one_Si": 4, "O_O_bonds": 0}, "structure_from_the_learned_potentials": {"cell_angstrom": [10.5, 10.5, 29.0], "elements": "O O O Si O Si Si Si Si O O O Si O O Si O O Si O Si O O Si O Si O Si O Si O O O O O Si O O Si O Si O O O O O O Si O O O O O O O Si O Si Si Si Si O Si O O O O O Si O O O O Hf O Hf Hf O O O O O O O O O Hf Hf O O O Hf O Hf O O O O Hf O Hf O O O Hf O Hf Hf O O O O Hf Hf Hf O Hf Hf O Hf O O O Hf Hf Hf O O O Hf O Hf O O O O O O O O Hf O O O O O Po Po O O O Po O O O Po O In Po O In Po O O O O O", "tags": "10100111100101111100001100001000111111010101001000010001111010110101010022122122122221112121112222212211211121221221111211112212122111212111122211111111111111111111111", "positions_angstrom": [[3.113, 5.318, 9.601], [8.64, 5.703, 7.316], [2.29, 9.799, 8.946], [5.654, 4.928, 6.506], [6.681, 10.021, 8.616], [6.046, 0.984, 8.873], [0.614, 4.43, 11.634], [2.607, 6.852, 11.89], [1.703, 4.873, 8.976], [6.353, 4.644, 7.952], [8.553, 8.902, 7.198], [1.104, 2.938, 12.074], [1.719, 0.686, 8.297], [8.354, 0.923, 11.819], [7.454, 6.074, 11.889], [9.431, 10.32, 11.321], [4.649, 1.027, 9.696], [0.437, 0.41, 11.576], [2.967, 1.622, 5.728], [2.766, 3.223, 5.417], [8.082, 9.222, 8.695], [2.188, 3.916, 7.786], [7.402, 7.833, 9.318], [1.476, 1.611, 11.199], [8.873, 7.211, 5.169], [7.969, 4.474, 8.163], [9.904, 9.843, 5.157], [2.728, 4.519, 6.37], [9.604, 4.646, 12.073], [0.227, 0.651, 5.698], [0.451, 7.987, 6.538], [4.494, 1.259, 5.234], [7.38, 3.429, 11.896], [9.147, 9.875, 9.754], [8.312, 4.591, 9.729], [3.025, 8.352, 9.136], [1.425, 1.668, 9.565], [6.054, 8.382, 11.529], [8.563, 2.838, 5.775], [5.698, 1.504, 12.015], [8.208, 5.837, 5.745], [7.083, 1.858, 9.774], [2.876, 1.287, 7.322], [4.524, 3.508, 10.797], [8.455, 3.114, 7.389], [5.592, 3.574, 5.641], [3.024, 1.356, 11.657], [9.53, 8.482, 5.984], [0.432, 0.506, 7.313], [6.58, 5.996, 5.698], [1.726, 0.815, 5.036], [2.372, 7.677, 10.483], [4.114, 5.325, 6.632], [0.811, 6.047, 8.324], [7.326, 1.817, 5.36], [5.949, 7.621, 10.057], [5.429, 4.75, 15.549], [4.431, 1.887, 11.06], [4.369, 5.12, 10.593], [1.43, 6.865, 7.072], [7.16, 1.924, 11.409], [1.761, 5.754, 5.921], [8.158, 4.753, 11.358], [0.704, 4.252, 10.035], [8.563, 4.352, 5.089], [1.395, 5.763, 12.127], [5.712, 1.647, 7.473], [4.641, 8.347, 9.358], [5.797, 2.002, 5.902], [9.334, 9.035, 12.326], [2.737, 7.598, 7.703], [9.898, 2.016, 5.394], [8.225, 3.062, 22.151], [9.699, 10.061, 23.536], [6.905, 10.117, 18.427], [9.7, 3.061, 23.536], [1.861, 8.31, 22.432], [6.927, 8.298, 20.349], [0.494, 4.809, 23.903], [2.974, 6.56, 22.148], [2.207, 6.666, 18.265], [5.695, 6.562, 21.954], [8.553, 1.312, 23.964], [3.302, 4.811, 23.962], [8.223, 6.564, 22.152], [7.011, 2.996, 18.335], [5.513, 3.068, 19.778], [3.291, 8.249, 17.66], [0.494, 8.311, 23.906], [10.478, 8.336, 18.482], [5.694, 10.061, 21.955], [5.594, 10.088, 19.894], [4.426, 4.823, 19.723], [0.7, 6.653, 19.655], [0.448, 3.06, 21.948], [5.743, 1.31, 23.911], [2.977, 3.061, 22.147], [8.554, 8.313, 23.964], [4.448, 3.06, 23.538], [4.505, 1.26, 19.46], [7.112, 1.312, 22.44], [3.301, 1.312, 23.961], [4.519, 8.38, 19.427], [1.54, 1.275, 20.364], [7.113, 4.812, 22.438], [2.243, 1.213, 15.979], [5.52, 6.571, 19.795], [0.732, 10.016, 19.574], [0.445, 10.06, 21.949], [6.926, 4.772, 20.296], [0.446, 6.561, 21.949], [8.555, 4.814, 23.963], [8.429, 8.339, 18.774], [7.11, 8.312, 22.441], [1.864, 4.809, 22.432], [2.621, 8.264, 15.722], [6.873, 10.052, 16.264], [3.376, 1.391, 17.512], [6.63, 9.627, 14.322], [4.445, 10.06, 23.539], [1.636, 8.331, 20.373], [9.169, 10.103, 19.656], [1.463, 4.809, 20.292], [8.379, 4.824, 18.765], [1.862, 1.311, 22.432], [9.699, 6.561, 23.535], [2.517, 10.05, 18.242], [5.743, 4.81, 23.908], [9.232, 3.082, 19.516], [4.446, 6.56, 23.538], [5.698, 3.06, 21.954], [8.409, 1.281, 18.75], [9.165, 6.508, 19.618], [3.928, 5.903, 11.94], [3.301, 8.311, 23.96], [5.014, 8.886, 16.478], [0.494, 1.312, 23.903], [6.935, 1.363, 20.348], [5.263, 1.038, 16.459], [7.966, 8.454, 16.83], [0.765, 2.989, 19.662], [2.973, 10.061, 22.148], [8.222, 10.062, 22.151], [5.742, 8.311, 23.913], [5.596, 6.018, 10.035], [10.08, 3.202, 15.568], [6.338, 6.435, 16.326], [0.164, 5.057, 15.979], [10.435, 4.908, 18.073], [2.26, 2.941, 18.308], [4.642, 6.45, 17.592], [0.229, 8.792, 14.048], [2.121, 4.781, 16.015], [8.122, 1.146, 16.726], [4.66, 3.214, 17.592], [7.213, 7.828, 13.136], [5.306, 7.279, 14.098], [3.194, 4.808, 17.813], [6.316, 2.982, 16.298], [2.659, 7.954, 13.056], [0.206, 1.34, 16.133], [4.1, 8.911, 14.435], [0.004, 1.222, 18.256], [9.875, 10.252, 15.127], [7.003, 6.584, 18.417], [9.61, 7.289, 14.567], [7.84, 4.88, 16.755]]}, "structure_after_r2SCAN": {"cell_angstrom": [10.5, 10.5, 29.0], "elements": "O O O Si O Si Si Si Si O O O Si O O Si O O Si O Si O O Si O Si O Si O Si O O O O O Si O O Si O Si O O O O O O Si O O O O O O O Si O Si Si Si Si O Si O O O O O Si O O O O Hf O Hf Hf O O O O O O O O O Hf Hf O O O Hf O Hf O O O O Hf O Hf O O O Hf O Hf Hf O O O O Hf Hf Hf O Hf Hf O Hf O O O Hf Hf Hf O O O Hf O Hf O O O O O O O O Hf O O O O O Po Po O O O Po O O O Po O In Po O In Po O O O O O", "tags": "10100111100101111100001100001000111111010101001000010001111010110101010022122122122221112121112222212211211121221221111211112212122111212111122211111111111111111111111", "positions_angstrom": [[3.03, 5.183, 9.708], [8.64, 5.703, 7.316], [2.257, 9.803, 8.956], [5.654, 4.928, 6.506], [6.681, 10.021, 8.616], [6.036, 0.976, 8.872], [0.527, 4.456, 11.565], [2.624, 6.81, 11.838], [1.653, 4.839, 8.973], [6.353, 4.644, 7.952], [8.553, 8.902, 7.198], [0.972, 2.957, 12.035], [1.719, 0.686, 8.297], [8.241, 0.503, 11.836], [7.072, 5.613, 12.003], [9.5, 10.127, 11.304], [4.644, 1.04, 9.705], [0.412, 0.407, 11.57], [2.967, 1.622, 5.728], [2.766, 3.223, 5.417], [8.082, 9.222, 8.695], [2.188, 3.916, 7.786], [7.38, 7.837, 9.322], [1.434, 1.628, 11.194], [8.873, 7.211, 5.169], [7.969, 4.474, 8.163], [9.904, 9.843, 5.157], [2.728, 4.519, 6.37], [9.55, 4.839, 12.016], [0.227, 0.651, 5.698], [0.451, 7.987, 6.538], [4.494, 1.259, 5.234], [7.753, 3.089, 11.941], [9.216, 9.797, 9.712], [8.226, 4.526, 9.751], [3.026, 8.378, 9.1], [1.404, 1.671, 9.559], [5.883, 8.246, 11.468], [8.563, 2.838, 5.775], [5.707, 1.446, 12.027], [8.208, 5.837, 5.745], [7.109, 1.769, 9.805], [2.876, 1.287, 7.322], [4.665, 3.51, 10.814], [8.455, 3.114, 7.389], [5.592, 3.574, 5.641], [3.0, 1.47, 11.652], [9.53, 8.482, 5.984], [0.432, 0.506, 7.313], [6.58, 5.996, 5.698], [1.726, 0.815, 5.036], [2.439, 7.658, 10.445], [4.114, 5.325, 6.632], [0.811, 6.047, 8.324], [7.326, 1.817, 5.36], [5.873, 7.638, 9.946], [5.314, 4.107, 15.562], [4.453, 1.901, 11.074], [4.384, 5.095, 10.582], [1.43, 6.865, 7.072], [7.217, 1.684, 11.431], [1.761, 5.754, 5.921], [8.09, 4.568, 11.387], [0.58, 4.232, 9.972], [8.563, 4.352, 5.089], [1.384, 5.746, 12.058], [5.712, 1.647, 7.473], [4.642, 8.436, 9.217], [5.797, 2.002, 5.902], [9.539, 8.74, 12.15], [2.737, 7.598, 7.703], [9.898, 2.016, 5.394], [8.142, 2.405, 22.116], [9.616, 9.404, 23.5], [6.829, 9.486, 18.418], [9.618, 2.404, 23.5], [1.779, 7.654, 22.397], [6.858, 7.644, 20.308], [0.412, 4.152, 23.868], [2.892, 5.904, 22.113], [2.1, 5.992, 18.23], [5.613, 5.906, 21.919], [8.471, 0.656, 23.929], [3.22, 4.154, 23.927], [8.14, 5.908, 22.117], [6.92, 2.362, 18.29], [5.426, 2.407, 19.756], [3.212, 7.572, 17.687], [0.411, 7.655, 23.871], [10.392, 7.682, 18.458], [5.612, 9.405, 21.92], [5.502, 9.42, 19.877], [4.343, 4.159, 19.697], [0.615, 6.002, 19.649], [0.365, 2.404, 21.912], [5.66, 0.654, 23.876], [2.894, 2.405, 22.112], [8.471, 7.657, 23.929], [4.366, 2.403, 23.503], [4.427, 0.589, 19.42], [7.029, 0.656, 22.404], [3.219, 0.655, 23.926], [4.446, 7.71, 19.426], [1.465, 0.623, 20.322], [7.031, 4.155, 22.403], [2.175, 0.44, 15.918], [5.451, 5.888, 19.77], [0.647, 9.362, 19.572], [0.363, 9.403, 21.914], [6.844, 4.121, 20.248], [0.363, 5.905, 21.914], [8.472, 4.157, 23.928], [8.346, 7.677, 18.747], [7.027, 7.656, 22.406], [1.781, 4.153, 22.397], [2.6, 7.615, 15.73], [6.811, 9.436, 16.293], [3.272, 0.716, 17.493], [6.505, 9.204, 14.338], [4.363, 9.404, 23.504], [1.567, 7.675, 20.329], [9.087, 9.451, 19.632], [1.377, 4.148, 20.24], [8.285, 4.168, 18.7], [1.78, 0.655, 22.397], [9.616, 5.905, 23.5], [2.444, 9.389, 18.234], [5.66, 4.154, 23.873], [9.148, 2.431, 19.477], [4.364, 5.903, 23.503], [5.615, 2.404, 21.919], [8.324, 0.633, 18.742], [9.09, 5.83, 19.566], [3.95, 5.879, 11.928], [3.218, 7.654, 23.925], [4.973, 8.257, 16.556], [0.411, 0.655, 23.868], [6.849, 0.719, 20.31], [5.14, 0.402, 16.408], [7.895, 7.817, 16.803], [0.675, 2.335, 19.632], [2.891, 9.405, 22.113], [8.14, 9.406, 22.116], [5.659, 7.654, 23.878], [5.483, 6.054, 9.887], [10.03, 2.511, 15.507], [6.236, 5.779, 16.292], [0.074, 4.344, 15.95], [10.338, 4.21, 17.984], [2.141, 2.262, 18.226], [4.559, 5.786, 17.578], [0.001, 8.159, 13.947], [2.018, 4.119, 15.958], [8.059, 0.514, 16.724], [4.554, 2.551, 17.592], [7.006, 7.52, 13.04], [5.271, 6.877, 14.1], [3.097, 4.147, 17.762], [6.19, 2.328, 16.284], [2.635, 7.89, 13.024], [0.13, 0.656, 16.123], [4.015, 8.506, 14.583], [-0.077, 0.555, 18.227], [9.755, 9.68, 14.971], [6.916, 5.928, 18.368], [9.078, 6.874, 14.294], [7.783, 4.261, 16.701]]}, "run_times": ["melt and quench of 2 cells with the learned potential PET-MAD, 64 runs (167 atoms): 2,156 to 4,934 s each on 4 vCPUs (AMD EPYC, Intel Xeon).", "r²SCAN relaxation, 125 runs (167 atoms): 555 to 2,486 s each on 16 vCPUs (AMD EPYC, Intel Xeon).", "HSE06 single point, 4 runs (167 atoms): 668 to 1,699 s each on 16 vCPUs (AMD EPYC, Intel Xeon)."]}